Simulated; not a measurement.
{"formula": "CaSn(BO3)2", "space_group": "R-3", "property": "surface energy and band edges", "of": {"face": "(0 1 -1 2)", "termination": "half a plane of O, with B at 1.12 Å, O at 1.21 Å, half a plane of O at 2.10 Å and CaSn at 2.91 Å beneath it as cut"}, "method": {"name": "r²SCAN on a slab, with HSE06 for the band edges that are marked so", "program": "dft", "known_error": "In our tests on ten faces, ionisation energies were on average 0.4 eV off in HSE06 and 0.8 in r²SCAN, and up to 1.1 and 1.7 too low (MgO), and seven faces' affinities 0.3 and 0.4 eV off on average, and up to 0.9 and 1.2; the surface energy is untested."}, "notes": ["The band edges are the crystal's own, and leave out the face's states in the gap.", "The cut isn't flat, but goes round some atoms.", "The cut breaks 13.6 Ca–O (2.37 Å) and 6.8 Sn–O (2.06 Å) bonds per nm², for the two new faces together.", "The slab is bare and stoichiometric. A learned potential (PET-OMat) chose its cut and starting positions, from which r²SCAN relaxed it, with its middle held. A reconstruction may have been missed.", "The values leave out spin–orbit coupling.", "The remaining notes are on the crystal's structure and ground state.", "The gap in r²SCAN is typically 20 to 30% too narrow, by our tests."], "caution": "Some of these results are doubtful; see the notes after them.", "values": {"surface_energy_J_per_m2": 0.94, "ionisation_energy_eV": 8.05, "electron_affinity_eV": 3.32, "ionisation_energy_hse06_eV": 8.9, "electron_affinity_hse06_eV": 3.02, "gap_at_face_eV": 4.2, "filled_surface_states_above_valence_top_eV": 0.33, "empty_surface_states_below_conduction_bottom_eV": 0.19, "tensile_surface_stress_averaged_over_directions_N_per_m": 0.5, "outer_atoms_move_out_from_slab_middle_A": {"O": -1.86}}, "structure": {"cell": {"a": 4.868, "c": 16.104}, "sites": [["Ca", "3a", 0, 0, 0], ["Sn", "3b", 0, 0, 0.5], ["B", "6c", 0, 0, 0.2396], ["O", "18f", 0.0292, 0.7331, 0.2419]], "relaxed_in": "r²SCAN", "starting_structure": "a measured one from the Crystallography Open Database", "slab": {"atoms": 50, "thickness_A": 18.7, "surface_cell": {"a": 4.87, "b": 6.06, "gamma": 90.0}}}, "ground_state": {"method": "r²SCAN", "program": "dft", "energy_above_hull_meV_per_atom": 0, "magnetic_order": "none"}, "notes_on_the_results": {"notes": ["Relaxing moves O atoms by up to 2.2 Å, so the values are of a face that has rearranged, and may no longer end as it was cut."]}, "run_times": {"this_property": ["The learned potential PET-OMat, first guess at the structure, which DFT may not use (10 atoms): 20 s on 4 vCPUs (AMD EPYC).", "The learned potential PET-OMat, screening and relaxations of candidate slabs, 3 runs (at most 128 atoms): from 67 s (1 face) to 10 min (14 faces) on 16 vCPUs, summing to 13 min.", "r²SCAN relaxation in a fixed cell (30 atoms, 12 k-points, cell with vacuum, 7 steps): 27 s on 4 vCPUs (Intel Xeon 6975P-C).", "r²SCAN single point, 3 runs: from 10 s (10 atoms, 140 k-points) to 20 s (30 atoms, 20 k-points, cell with vacuum) on 4 vCPUs (Intel Xeon), summing to 40 s.", "r²SCAN relaxation in a fixed cell, 5 runs (cell with vacuum): from 36 s (60 atoms, 12 k-points, 6 steps) to 48 s (60 atoms, 8 k-points, 5 steps) on 16 vCPUs (Intel Xeon), summing to 3.4 min.", "r²SCAN single point, 7 runs: from 4 s (20 atoms, 75 k-points) to 67 s (80 atoms, 15 k-points, cell with vacuum) on 16 vCPUs, summing to 3.2 min.", "r²SCAN single point, 2 runs (6 k-points, cell with vacuum): 28 s (30 atoms) and 53 s (40 atoms) on 4 vCPUs (Intel Xeon).", "r²SCAN single point with band energies, 3 runs (bands at 29 k-points, cell with vacuum): from 99 s (60 atoms, 15 k-points) to 2.6 min (80 atoms, 15 k-points) on 16 vCPUs (Intel Xeon), summing to 6.2 min.", "r²SCAN single point with band energies, 2 runs (10 atoms, bands at 1 k-point): 10 s (81 k-points) and 11 s (4×4×4 k-mesh) on 4 vCPUs (Intel Xeon).", "HSE06 single point (10 atoms, 4×4×4 k-mesh): 6 s on 16 vCPUs (AMD EPYC).", "HSE06 single point, 3 runs (6 k-points, cell with vacuum): from 60 s (30 atoms) to 2.1 min (40 atoms) on 16 vCPUs (Intel Xeon), summing to 4.5 min.", "Together these used 8.3 vCPU-hours.", "These runs were for 3 cuts of its faces together."]}}